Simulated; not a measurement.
{"formula": "Hf", "space_group": "P6_3/mmc", "property": "orbital make-up of the electronic states", "method": {"name": "r²SCAN, with Löwdin's projections of the states", "program": "our DFT code", "known_error": "In our tests on 61 crystals, our DFT code and VASP agreed within 0.05 eV on a centre and 1 point on a share nine times in ten, but another choice of orbitals often changes a share by 10 to 60% of itself, and typically moves a centre by 0.1 eV, or by 0.3 for an early metal's d and 0.7 for a metal's p."}, "notes": ["Our DFT code projects the states on free atoms' orbitals, made orthogonal by Löwdin's method, and our own script averages over energy, so counts and shares are approximate.", "A shell's centre is the mean energy of the middle 80% of its filled states, over all its element's atoms, and its marks are the means around their 10% and 90% points. Its count includes its share of the bonds, so a formally empty shell has one too.", "Energies are from the Fermi level, and states are counted down to −17 eV. A shell may have gaps between its marks, so its centre is a mean and needn't be a level. Weight in a distant band can pull a mark far out, and the centre too.", "Densities of states are of both spins, and are converged to about 5%, except beside narrow peaks and in dips. Those at the Fermi level are averaged over about 0.1 eV, so beside a steep edge they take in its tail.", "The rest of the states lies in shells that aren't named, such as most elements' outer s, or in no orbital, as between the atoms. Most metals' empty p shells aren't projected on, so their neighbours' counts and shares take in part of that weight.", "These states are calculated without spin–orbit coupling, which would split Hf 5d."], "caution": "The crystal's structure or ground state is in some doubt; see the notes after the results.", "structure": {"cell": {"a": 3.198, "c": 5.047}, "sites": [["Hf", "2c", "1/3", "2/3", 0.25]], "relaxed_in": "r²SCAN", "starting_structure": "a measured one from the Crystallography Open Database"}, "values": {"filled_shells": {"Hf 5d": {"electrons_per_atom": 3.0, "centre_eV": -1.8, "lower_mark_eV": -3.6, "upper_mark_eV": -0.5}}, "states_at_the_fermi_level_per_eV_per_atom": 0.62, "mean_states_per_eV_per_atom_in_ranges_from_the_fermi_level": {"−1.5 to 0 eV": 1.03, "−0.3 to 0 eV": 0.59, "0 to 0.3 eV": 0.83, "0 to 1.5 eV": 1.37}, "shares_at_the_fermi_level_percent": {"Hf 5d": 88, "the rest": 12}, "states_at_the_fermi_level_per_eV_per_atom_of_its_element": {"Hf 5d": 0.54}}, "ground_state": {"method": "r²SCAN", "program": "our DFT code", "energy_above_hull_meV_per_atom": 0, "magnetic_order": "none"}, "notes_on_the_results": {"notes": ["Within 1.5 eV of the Fermi level the density of states, per eV and atom and averaged over about 0.1 eV, is highest (1.67) at +0.95 eV. Within 1.5 eV of the Fermi level it is lowest (0.57) at −0.50 eV.", "The remaining notes are on the crystal's structure and ground state.", "Learned potentials relaxed some other structures of this formula and put them higher, and DFT didn't calculate them, so one may still be lower."]}, "run_times": {"this_property": ["Our DFT code, r²SCAN single point with density of states (2 atoms, 1,183 k-points, 7,488-point k-mesh for the density of states): 6 s on 4 vCPUs (AMD EPYC)."]}}